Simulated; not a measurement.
{"formula": "Ge3TeSe2", "space_group": "P3m1", "property": "surface energy and band edges", "of": {"face": "(1 0 -1 0)", "terminations": ["half a plane of GeSe, with GeTe at 1.16 Å beneath it as cut", "half a plane of GeSe, with GeSe at 1.16 Å beneath it as cut"]}, "method": {"name": "r²SCAN+rVV10 on a slab, with HSE06 for the band edges that are marked so", "program": "dft", "known_error": "In our tests on ten faces, ionisation energies were on average 0.4 eV off in HSE06 and 0.8 in r²SCAN, and up to 1.1 and 1.7 too low (MgO), and seven faces' affinities 0.3 and 0.4 eV off on average, and up to 0.9 and 1.2; the surface energy is untested."}, "notes": ["The cut leaves half of one plane on each side, and a face that ends in a whole plane can have very different values.", "The slab's two sides differ, so its energy and stress are their means, and any pair of numbers is in the order of the terminations.", "The slab is bare and stoichiometric. A learned potential (PET-OMat) chose its cut and starting positions, from which r²SCAN+rVV10 relaxed it, with its middle held. A reconstruction may have been missed.", "The remaining notes are on the crystal's structure and ground state.", "Without spin–orbit coupling, a narrow gap in r²SCAN+rVV10 of a compound of Sb, Te, Hg or Tl can be too wide as well as too narrow.", "With spin–orbit coupling a gap in r²SCAN+rVV10 is usually too narrow, so it needn't be nearer the real one than the gap without."], "caution": "Some of these results are doubtful; see the notes after them.", "structure": {"cell": {"a": 4.007, "c": 10.456}, "sites": [["Ge", "1a", 0, 0, 0], ["Ge", "1b", "1/3", "2/3", 0.323], ["Ge", "1c", "2/3", "1/3", 0.6801], ["Te", "1a", 0, 0, 0.4702], ["Se", "1b", "1/3", "2/3", 0.8038], ["Se", "1c", "2/3", "1/3", 0.1246]], "relaxed_in": "r²SCAN+rVV10", "starting_structure": "a calculated one from the Open Quantum Materials Database", "slab": {"atoms": 84, "thickness_A": 24.3, "surface_cell": {"a": 8.01, "b": 10.46, "gamma": 90.0}}}, "values": {"mean_surface_energy_J_per_m2": 0.49, "ionisation_energy_eV": [4.79, 4.72], "electron_affinity_eV": [4.26, 4.19], "ionisation_energy_hse06_eV": [4.85, 4.75], "electron_affinity_hse06_eV": [4.15, 4.06], "mean_tensile_surface_stress_averaged_over_directions_N_per_m": 0.3, "outer_atoms_move_out_from_slab_middle_A": [{"Se": -0.24, "Ge": -0.43}, {"Ge": -0.3, "Se": -0.22}]}, "ground_state": {"method": "r²SCAN+rVV10", "program": "dft", "energy_above_hull_meV_per_atom": 55, "magnetic_order": "none"}, "notes_on_the_results": {"notes": ["The cut breaks 10.7 Ge–Se (2.65 to 3.11 Å) and 6.0 Ge–Te (2.78 to 3.19 Å) bonds per nm², besides 2.4 Ge–Se (3.09 Å) contacts, for the two new faces together.", "The values leave out spin–orbit coupling, which takes the crystal's gap from 0.53 to 0.41 eV, and can move both band edges.", "Another cut of this face gives 0.51 J/m², as the mean of its two sides.", "Another cut of this face, which the learned potential puts about as low or lower, wasn't calculated to the end or failed a check."]}, "run_times": {"this_property": ["The learned potential PET-OMat, first guess at the structure, which DFT may not use (6 atoms): 12 s on 4 vCPUs (Intel Xeon).", "The learned potential PET-OMat, screening and relaxations of candidate slabs, 6 runs (at most 128 atoms): from 22 s (1 face) to 2.7 min (13 faces) on 16 vCPUs, summing to 6.8 min.", "r²SCAN+rVV10 single point, 31 runs: from 8 s (6 atoms, 1,372 k-points) to 4.8 min (84 atoms, 35 k-points, cell with vacuum) on 16 vCPUs (AMD EPYC), summing to 42 min.", "r²SCAN+rVV10 single point, 4 runs: from 10 s (6 atoms, 196 k-points) to 18 s (6 atoms, 210 k-points) on 4 vCPUs (AMD EPYC), summing to 54 s.", "r²SCAN+rVV10 single point, 4 runs: from 31 s (12 atoms, 132 k-points) to 54 s (6 atoms, 255 k-points) on 4 vCPUs, summing to 2.8 min.", "r²SCAN+rVV10 relaxation in a fixed cell, 6 runs (cell with vacuum): from 53 s (36 atoms, 12 k-points, 6 steps) to 6.2 min (84 atoms, 9 k-points, 12 steps) on 16 vCPUs (AMD EPYC), summing to 16 min.", "r²SCAN+rVV10 single point with band energies, 3 runs (bands at 17 k-points, cell with vacuum): from 99 s (54 atoms, 15 k-points) to 5.7 min (84 atoms, 12 k-points) on 16 vCPUs (AMD EPYC), summing to 11 min.", "r²SCAN+rVV10 single point with band energies (6 atoms, 144 k-points, bands at 1 k-point): 7 s on 4 vCPUs (AMD EPYC).", "HSE06 single point with band energies, 2 runs (6 atoms, 144 k-points): 24 s (bands at 1 k-point) and 34 s (bands at 5 k-points) on 16 vCPUs (AMD EPYC).", "HSE06 single point, 3 runs (cell with vacuum): from 2.9 min (36 atoms, 6 k-points) to 3.4 min (60 atoms, 4 k-points) on 16 vCPUs (AMD EPYC), summing to 9.6 min.", "Together these used 23 vCPU-hours.", "These runs were for 11 cuts of its faces together."]}}